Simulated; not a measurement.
{"formula": "TlIn2NpBr6", "space_group": "R3", "property": "orbital make-up of the electronic states", "method": {"name": "r²SCAN+U (U = 1 eV on Np), with Löwdin's projections of the states", "program": "dft", "known_error": "We haven't tested it with a U on an f shell, and without a U another choice of orbitals often changes a share by 10 to 60% of itself, and typically moves a centre by 0.1 eV, or by 0.3 for an early metal's d and 0.7 for a metal's p."}, "notes": ["The DFT code projects the states on free atoms' orbitals, made orthogonal by Löwdin's method, and our own script averages over energy, so counts and shares are approximate.", "A shell's centre is the mean energy of the middle 80% of its filled states, over all its element's atoms, and its marks are the means around their 10% and 90% points. Its count includes its share of the bonds, so a formally empty shell has one too.", "Energies are from the valence-band top, and states are counted down to −12 eV, or −17 for Tl 6s, Tl 6p, In 5s, In 5p, Np 6d and Br 4p. A shell may have gaps between its marks, so its centre is a mean and needn't be a level. Weight in a distant band can pull a mark far out, and the centre too.", "The U lowers the filled states of the shell that it acts on and raises the empty ones, so these figures depend on its size.", "In reality the 5f states of Np are much changed by spin–orbit coupling and by correlation, which are left out, so their figures are only a rough guide.", "The shares of the highest filled and the lowest empty state are means over any states that are degenerate with them. Those within 0.3 eV can differ, since a flatter band nearby can outweigh that state.", "The rest of the states lies in shells that aren't named, such as most elements' outer s, or in no orbital, as between the atoms. Most metals' empty p shells aren't projected on, so their neighbours' counts and shares take in part of that weight.", "The d shell of Np is wide enough to take in part of the neighbours' states, so its weight in the filled states can be too high.", "These states are calculated without spin–orbit coupling, which would split Br 4p, In 5p and Tl 6p.", "The remaining notes are on the crystal's structure and ground state.", "The ground state's moments on neptunium are the spins alone, without the orbital moments that spin–orbit coupling brings. The real moments on neptunium, and their order, may be quite different, or they may vanish.", "With spin–orbit coupling a gap in r²SCAN+U is usually too narrow, so it needn't be nearer the real one than the gap without.", "r²SCAN+U can choose the wrong magnetic order, or give one to a crystal that really has none."], "caution": "The crystal's structure or ground state is in some doubt; see the notes after the results.", "structure": {"cell": {"a": 8.246, "c": 20.323}, "sites": [["Tl", "3a", 0, 0, 0], ["In", "3a", 0, 0, 0.2101], ["In", "3a", 0, 0, 0.7215], ["Np", "3a", 0, 0, 0.5129], ["Br", "9b", 0.0003, 0.7305, 0.6075], ["Br", "9b", 0.0695, 0.3411, 0.1056]], "relaxed_in": "r²SCAN+U (U = 1 eV on Np)", "starting_structure": "a calculated one from the Alexandria database"}, "values": {"filled_shells": {"Tl 6s": {"electrons_per_atom": 2.0, "centre_eV": -4.29, "lower_mark_eV": -5.3, "upper_mark_eV": -1.4}, "Tl 6p": {"electrons_per_atom": 0.7, "centre_eV": null, "lower_mark_eV": null, "upper_mark_eV": -2.0}, "In 5s": {"electrons_per_atom": 1.9, "centre_eV": -2.52, "lower_mark_eV": -4.5, "upper_mark_eV": -0.6}, "In 5p": {"electrons_per_atom": 0.8, "centre_eV": null, "lower_mark_eV": null, "upper_mark_eV": -1.6}, "Np 6d": {"electrons_per_atom": 1.7, "centre_eV": null, "lower_mark_eV": null, "upper_mark_eV": -1.8}, "Np 5f": {"electrons_per_atom": 4.2, "centre_eV": -0.4, "lower_mark_eV": -1.8, "upper_mark_eV": -0.1}, "Br 4p": {"electrons_per_atom": 5.3, "centre_eV": -2.49, "lower_mark_eV": -3.7, "upper_mark_eV": -1.4}}, "shares_within_0.3_eV_of_the_valence_band_top_percent": {"Np 5f": 79, "Br 4p": 16, "In 5s": 3, "the rest": 1}, "shares_within_0.3_eV_of_the_conduction_band_bottom_percent": {"Np 5f": 93, "Br 4p": 2, "In 5p": 1, "Tl 6p": 1, "Np 6d": 1, "the rest": 1}, "shares_of_the_highest_filled_state_percent": {"Np 5f": 57, "Br 4p": 29, "In 5s": 10, "Tl 6s": 2, "In 5p": 1, "the rest": 1}, "shares_of_the_lowest_empty_state_percent": {"Np 5f": 94, "In 5p": 3, "Tl 6p": 1, "Br 4p": 1, "the rest": 1}, "other_spins_edge_below_the_valence_band_top_eV": 0.37, "other_spins_edge_above_the_conduction_band_bottom_eV": 0.43, "top_and_bottom_have_opposite_spins": false}, "ground_state": {"method": "r²SCAN+U", "program": "dft", "energy_above_hull_meV_per_atom": 52, "magnetic_order": "ferromagnetic", "kind_of_order_is_decided_in_this_method": false}, "notes_on_the_results": {"notes": ["Part of Tl 6p lies far down, among the s bands, which pull its lower mark down to −14.6 eV, and can pull its centre too, which comes out at −4.70 eV, so neither is given as a value.", "Part of In 5p lies far down, among the s bands, which pull its lower mark down to −14.6 eV, and can pull its centre too, which comes out at −4.13 eV, so neither is given as a value.", "Part of Np 6d lies far down, among the s bands, which pull its lower mark down to −14.7 eV, and can pull its centre too, which comes out at −4.45 eV, so neither is given as a value.", "The remaining notes are on the crystal's structure and ground state.", "The magnetic order is undecided, since the lowest states are too close to rank with confidence. The spins lie 8.2 Å or more apart and hardly couple, so they would be paramagnetic at all but the lowest temperatures.", "The gap depends on the order: in r²SCAN+U and on the same k-points, another state, with opposed spins and no net moment, has a gap that is 0.06 eV wider.", "The electrons with a U may settle in several states, and this is the lowest that a search found in this cell."]}, "run_times": {"this_property": ["r²SCAN+U single point with density of states (10 atoms, 4×4×4 k-mesh, 9×9×9 k-mesh for the density of states, spin-polarised): 2.6 min on 16 vCPUs (Intel Xeon)."]}}